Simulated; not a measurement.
{"formula": "PdPt2Se4", "space_group": "Fd-3m", "property": "relaxed structure and formation energy", "method": {"name": "r²SCAN", "program": "dft", "known_error": "On compounds other than oxides and halides in our tests, it missed measured formation enthalpies by 0.06 eV per atom and volumes by 1.6% on average. Its competing phases and elements may have used any of our builds. Put on one zero, their energies agreed within 0.13 meV per atom in nine of ten, but about one magnetic run in fifty ended in another state."}, "notes": ["A learned potential took the relaxation's first steps, and DFT finished it. No distortion of lower symmetry was looked for, except any that an order of spins or orbitals brings, so the crystal may be unstable against one.", "The values with spin–orbit coupling rest on a further run, with no atom moved. All the others leave it out.", "The hull is built from a list of measured and predicted phases of these elements, in the same method. Most of those were relaxed by a learned potential and then loosely by DFT, which in a few left the potential's cell as it was.", "In our tests the cohesive energies of 22 transition metals missed by 0.4 eV per atom on average, and a compound carries its elements' errors in proportion.", "The states at the Fermi level are averaged over about 0.1 eV.", "The formation energy is relative to fcc Pd (ferromagnetic in r²SCAN, unlike the real metal; the moments lower that metal by about 10 meV per Pd atom), fcc Pt and trigonal Se.", "Our list of phases has no other structure of this formula, so none was compared."], "values": {"formation_energy_eV_per_atom": -0.4, "energy_above_hull_meV_per_atom": 21, "cohesive_energy_eV_per_atom": 4.05, "band_gap_eV": 0.0, "states_at_fermi_level_per_eV_per_atom": 0.18, "unenhanced_sommerfeld_coefficient_mJ_per_K2_per_mol_of_atoms": 0.42, "density_g_per_cm3": 9.18, "volume_Å3_per_atom": 20.99, "magnetic_order": "none", "formation_energy_with_spin_orbit_eV_per_atom": -0.391, "band_gap_with_spin_orbit_eV": 0.0, "states_at_fermi_level_with_spin_orbit_per_eV_per_atom": 0.17, "dimensions_of_bonding": 3, "is_polar": false, "nearest_neighbours_Å": {"Pd–Se": 2.49, "Pt–Se": 2.53}, "neighbours": {"Pd": "4 Se at 2.49 Å [PdSe₄ tetrahedron]", "Pt": "6 Se at 2.53 Å [PtSe₆ octahedron, angles 85 to 95°]", "Se": "1 Pd at 2.49 Å and 3 Pt at 2.53 Å"}, "shortest_distances_of_other_pairs_Å": {"Pt–Pt": 3.73}, "lowest_mixture_of_other_formulas": [{"formula": "PtSe2", "space_group": "P-3m1", "share_of_atoms": 0.5, "formation_energy_eV_per_atom": -0.458, "structure_is_from": "the Materials Project"}, {"formula": "PdSe", "space_group": "P4_2/m", "share_of_atoms": 0.286, "formation_energy_eV_per_atom": -0.389, "structure_is_from": "the Materials Project"}, {"formula": "Pt5Se4", "space_group": "P2_1/c", "share_of_atoms": 0.214, "formation_energy_eV_per_atom": -0.375, "structure_is_from": "the Materials Project"}], "energy_above_that_mixture_meV_per_atom": 21}, "structure": {"origin_choice": 2, "cell": {"a": 10.554}, "sites": [["Pd", "8a", 0.125, 0.125, 0.125], ["Pt", "16d", 0.5, 0.5, 0.5], ["Se", "32e", 0.2611, 0.2611, 0.2611]], "relaxed_in": "r²SCAN", "before_relaxation": {"source": "a calculated one from the Alexandria database", "space_group": "Fd-3m", "origin_choice": 2, "cell": {"a": 10.651}, "sites": [["Pd", "8a", 0.125, 0.125, 0.125], ["Pt", "16d", 0.5, 0.5, 0.5], ["Se", "32e", 0.2615, 0.2615, 0.2615]]}}, "notes_on_the_results": {"notes": ["Through its 4 Se, Pd shares corners with 12 Pt. Through its 6 Se, Pt shares edges with 6 Pt, and corners with 6 Pd.", "No lower state came from starting with parallel or opposed spins.", "It has no gap, as the valence and conduction bands overlap, by at least 0.28 eV.", "With spin–orbit coupling it has no gap, as the valence and conduction bands overlap by at least 0.31 eV. Without it there is none, as they overlap by at least 0.28 eV. The two overlaps come from different k-points, so a change in them needn't all be the coupling's."]}, "run_times": {"relaxation_and_ground_state": ["The learned potential PET-MAD, first guess at the structure, which DFT may not use (14 atoms): 12 s on 4 vCPUs (Intel Xeon).", "r²SCAN single point, 8 runs (14 atoms): from 10 s (3×3×3 k-mesh, spin-polarised) to 19 s (5×5×5 k-mesh, spin-polarised, light settings) on 4 vCPUs (AMD EPYC), summing to 1.7 min.", "r²SCAN single point, 2 runs (28 atoms, 64 k-points, spin-polarised, light settings): 17 to 28 s each on 16 vCPUs (AMD EPYC).", "r²SCAN relaxation (14 atoms, 5×5×5 k-mesh, 4 steps): 15 s on 4 vCPUs (AMD EPYC).", "r²SCAN single point with band energies, 2 runs (14 atoms, 6×6×6 k-mesh): 11 s (bands at 47 k-points) and 31 s (bands at 110 k-points) on 16 vCPUs (AMD EPYC).", "r²SCAN single point with band energies (14 atoms, 6×6×6 k-mesh, bands at 8 k-points): 16 s on 4 vCPUs (AMD EPYC).", "r²SCAN single point with density of states (14 atoms, 4×4×4 k-mesh, 8×8×8 k-mesh for the density of states): 16 s on 4 vCPUs (AMD EPYC).", "r²SCAN+SOC single point with density of states (14 atoms, 4×4×4 k-mesh, 8×8×8 k-mesh for the density of states): 18 s on 16 vCPUs (AMD EPYC).", "r²SCAN+SOC single point with band energies (14 atoms, 4×4×4 k-mesh, bands at 9 k-points): 15 s on 16 vCPUs (AMD EPYC).", "Together these used 43 vCPU-minutes."]}}